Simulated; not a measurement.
{"formula": "CaSnO3", "space_group": "Pnma", "property": "relaxed structure and ground state", "method": {"name": "r²SCAN+rVV10", "program": "dft", "spin_orbit_shift_from": {"band gap": "r²SCAN+rVV10+SOC", "formation energy": "r²SCAN+rVV10+SOC"}, "in_general": "The crystal is relaxed with density functional theory in a plane-wave PAW code, using r²SCAN+rVV10, with spin. That is r²SCAN, a meta-GGA functional, with the nonlocal rVV10 term for dispersion forces. DFT starts from a learned potential's guess (PET-MAD or PET-OMat) where that lies near the starting structure, and from the starting structure too where the guess goes far. A few collinear magnetic orders are tried wherever a moment survives, and the relaxation keeps the starting symmetry unless such an order lowers it. All this is at 0 K, for perfectly ordered crystals, without zero-point energy, spin–orbit coupling or a Hubbard U."}, "values": {"volume_Å3_per_atom": 12.27, "density_g_per_cm3": 5.6, "formation_energy_eV_per_atom": -2.579, "cohesive_energy_eV_per_atom": 5.42, "band_gap_eV": 3.31, "least_direct_gap_eV": 3.43, "formation_energy_with_spin_orbit_eV_per_atom": -2.574, "band_gap_with_spin_orbit_eV": 3.31, "magnetic_order": "none"}, "structure": {"cell": {"a": 5.671, "b": 7.871, "c": 5.498}, "sites": [["Ca", "4c", 0.0537, 0.25, 0.4858], ["Sn", "4a", 0, 0, 0], ["O", "4c", 0.4614, 0.25, 0.604], ["O", "8d", 0.2009, 0.5543, 0.6974]], "relaxed_in": "r²SCAN+rVV10", "starting_structure": "a measured one from the Crystallography Open Database", "before_relaxation": {"space_group": "Pnma", "cell": {"a": 5.681, "b": 7.906, "c": 5.532}, "sites": [["Ca", "4c", 0.0509, 0.25, 0.4869], ["Sn", "4a", 0, 0, 0], ["O", "4c", 0.4615, 0.25, 0.5994], ["O", "8d", 0.2019, 0.5514, 0.6992]]}}, "measured": ["Measured at an unlisted temperature: a = 5.681 Å, b = 7.906 Å and c = 5.532 Å (Vegas et al., Acta Crystallographica B, 1986; COD 9015404). The relaxed volume is 1.2% smaller. In the measured cell, the relaxed fractional coordinates put every atom within 0.03 Å of its measured place."], "notes_on_the_results": {"notes": ["Relaxed CaSnO₃: space group Pnma, 20 atoms in the primitive cell, 12.27 Å³ per atom, 5.60 g/cm³", "Neighbours: Ca has 8 O at 2.31 to 2.79 Å [1 more O at 3.28 Å]. Sn has 6 O at 2.06 Å [SnO₆ octahedron]. O1 has 2 Sn at 2.06 Å (145° apart) and 2 Ca at 2.31 and 2.40 Å. O2 has 2 Sn at 2.06 Å (147° apart) and 3 Ca (1 at 2.34, 1 at 2.61 and 1 at 2.79 Å). The shortest Ca–Sn distance is 3.21 Å, Ca–Ca 3.84 Å and Sn–Sn 3.94 Å.", "Formation energy: −2.579 eV per atom, from fcc Ca (space group Fm-3m), grey Sn (space group Fd-3m) and O₂ molecules.", "Magnetism: no moments survive from a start with parallel spins.", "Band gap (r²SCAN+rVV10): 3.31 eV, indirect, from the zone-boundary point k = (0.5, 0, 0.5) to Γ. The least direct gap is 3.43 eV, at Γ. Here k is in the reciprocal axes of the conventional cell.", "Band gap in r²SCAN+rVV10, with spin–orbit coupling: 3.31 eV, against 3.31 eV without it. With it the least direct gap is 3.44 eV.", "In r²SCAN+rVV10 the coupling raises the formation energy by 0.005 eV per atom, to −2.574."]}, "run_times": {"this_calculation": ["r²SCAN+rVV10 single point, 2 runs (20 atoms): 12 s (24 k-points) and 24 s (36 k-points, spin-polarised) on 4 vCPUs (Intel Xeon).", "r²SCAN+rVV10 single point (20 atoms, 150 k-points): 17 s on 16 vCPUs (Intel Xeon).", "r²SCAN+rVV10 relaxation (20 atoms, 36 k-points, 5 steps): 7 s on 16 vCPUs (Intel Xeon).", "r²SCAN+rVV10 single point with band energies (20 atoms, 36 k-points, bands at 71 k-points): 8 s on 16 vCPUs (AMD EPYC).", "r²SCAN+rVV10 single point with band energies (20 atoms, 36 k-points, bands at 8 k-points): 15 s on 4 vCPUs (Intel Xeon).", "r²SCAN+rVV10+SOC single point with band energies (20 atoms, 24 k-points, bands at 13 k-points): 15 s on 16 vCPUs (Intel Xeon).", "Together these used 16 vCPU-minutes."]}}